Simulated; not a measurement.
{"step": "HCOOH* → HCOO* + H*", "covered_by": "(Cp)*, 3 in the cell, or 1.6 a nm²", "abbreviations": {"Cp": "cyclopentadienyl, C5H5"}, "face": "Ir(211)", "about": "Part of a network of reactions for the thermal atomic layer deposition of Ir on itself. The slab was cut from the crystal at rev-vdW-DF2's lattice (a = 3.859 Å), and is 8.5 Å thick, with its lowest 50% of atoms held. It has (111) terraces three atoms wide, between (100) steps. In rev-vdW-DF2's tests of this slab with Cl, CO and an adatom, a finer k-mesh than the energies' moved an energy of adsorption by up to 0.008 eV (0.4%), a wider cell (where the site was the same) by 0.009 eV (0.5%), and more held layers by 0.02 eV (1.2%), where the percentages are of those energies' mean size.", "method": "Plane-wave PAW DFT in our DFT code. rev-vdW-DF2 made the structures and vibrations, from starts that learned potentials proposed, and r²SCAN+rVV10, optB88-vdW and RPBE are single points on those structures. optB88-vdW is close kin to rev-vdW-DF2, so their agreement shows little. RPBE has no dispersion, so it binds large fragments too weakly, to the slab and to each other. A star marks what is adsorbed. Energies are electronic, with no zero-point energy unless they say so. PET-MAD ran with D3 dispersion. The slab is Ir120, with its lowest 60 atoms held, in a cell of 1.82 nm² by 25 Å, with a dipole correction. Its k-mesh is 2×2 shifted for structures and 2×2 shifted for energies, which are extrapolated from a Gaussian smearing of 0.2 eV. Each energy had a search for lower electronic states. rev-vdW-DF2's also tested for a magnet, and the other methods have spin only where it found one. In a bond or a structure the slab's atoms are marked (s) and the layer's (l), and z is from the slab's highest atom under the layer alone. Atoms count as bonded within 1.22 times the sum of their covalent radii plus 0.1 Å, and hollows of different stacking aren't told apart. Wavenumbers are with the slab held still, so by the reduced mass the stretch of a bond to one of its atoms is too low, by up to about half where that atom is much the lighter. The layer is held still too, so the stretch of a heavy atom's bond to one of its light atoms can be several times too low. The layer's copies are spectators, and whatever the equation names is added to them. Every structure has that same count, which stay whole on the slab but are arranged anew, and its energy is taken against the layer alone, as its own search arranged it, which needn't be the lowest way. What is added can squeeze the spectators into the rest of a small cell, which can cost more than on a wide face at this coverage. Only a metal atom that is added, bare or in a complex, may bond to spectators, and not if one of its ligands is their like. Any other bond to one counts as another species, and so as another step. Whether such a layer would form, or last at a process's temperature, isn't tested here. Each reactant and product is at its lowest found, in a cell of its own with the whole layer.", "the_layer_alone_in_rev-vdW-DF2": {"copies_by_their_bonds": {"C to 1 Ir (×5)": 3}}, "search": "The learned potential PET-MAD began 18 scans and 40 guesses with the bonds half made, tried tops in 64 further arrangements of the spectators, and refined the lowest. DFT tried 3 of its lowest paths, and a lower one may exist. Moves between sites, of the spectators too, are taken to be faster than the step.", "known_errors": ["Against 15 barriers of small molecules on Ru, Rh, Ir and NiAl, derived from measurements (three are those of functionals that match molecular beams, one of them RPBE), the mean absolute error was 0.41 eV (46% of the mean size) in rev-vdW-DF2, 0.50 (55%) in r²SCAN+rVV10, 0.35 (39%) in optB88-vdW and 0.16 (18%) in RPBE. On average rev-vdW-DF2 put the 7 from the gas 0.56 eV (77%) too low, the 5 splittings on the surface 0.29 eV (31%) too low and the 3 recombinations 0.28 eV (22%) too high. In rev-vdW-DF2, 29 differences between them of over 0.2 eV (0.87 on average) were 58% off, and 86% had the right sign. So rev-vdW-DF2 missed our pass mark (0.2 eV and 25%, with differences under 50% off and 85% right in sign). RPBE met it. Trends between faces are barely tested. No measured case had a halogen, a precursor or a large ligand, or was on Mo or a silicide.", "That check is of clean faces. Among spectators only two values were checked, water's binding among O on Ru and CO's barrier to burning among O on Rh (with 0.44 of a layer, against the measured 0.5), and the mean absolute error was 0.18 eV (20% of the mean size) in rev-vdW-DF2, 0.33 (37%) in r²SCAN+rVV10, 0.18 (21%) in optB88-vdW and 0.27 (30%) in RPBE. These are too few for a pass.", "A lower arrangement may exist. A fragment that is no step's reactant has seldom had such a start.", "Of 161 random states and tops on covered faces, a search twice as long from another seed found one lower by over 0.1 eV for 29 (18%), by 1.12 eV at most, and only a higher one for 25. It found one for 1 of the 2 that had none.", "In 14 random cases with no spin in the narrower cells, VASP's r²SCAN+rVV10 gave the saddles' heights over their two ends within 0.008 eV of this program's on average (1.0% of their mean size), and 0.04 eV at worst."], "outcome": "The top is a saddle that was converged on DFT's forces, with a negative curvature along its mode. DFT relaxations from its two sides gave the structures before and after it. Those could stop at 0.05 eV/Å, so either may be a shelf and no true minimum.", "top_above_the_reactants_eV": {"covered": {"rev-vdW-DF2": 0.14, "r²SCAN+rVV10": 0.17, "optB88-vdW": 0.14, "RPBE": 0.09, "range": "0.08 eV, 59% of their mean size (0.03 eV without RPBE)"}, "clean": {"rev-vdW-DF2": 0.24, "r²SCAN+rVV10": 0.28, "optB88-vdW": 0.24, "RPBE": 0.2}}, "top_above_the_free_molecule_eV": {"covered": {"rev-vdW-DF2": -0.92, "r²SCAN+rVV10": -1.12, "optB88-vdW": -0.94, "RPBE": -0.24, "range": "0.88 eV, 109% of their mean size (0.20 eV without RPBE)", "signs": "agree"}, "clean": {"rev-vdW-DF2": -0.87, "r²SCAN+rVV10": -1.07, "optB88-vdW": -0.89, "RPBE": -0.27}}, "top_above_the_products_eV": {"covered": {"rev-vdW-DF2": 1.35, "r²SCAN+rVV10": 1.55, "optB88-vdW": 1.34, "RPBE": 1.29, "range": "0.26 eV, 19% of their mean size (0.21 eV without RPBE)"}, "clean": {"rev-vdW-DF2": 1.44, "r²SCAN+rVV10": 1.64, "optB88-vdW": 1.41, "RPBE": 1.33}}, "reaction_energy_eV": {"covered": {"rev-vdW-DF2": -1.21, "r²SCAN+rVV10": -1.38, "optB88-vdW": -1.19, "RPBE": -1.21, "range": "0.19 eV, 15% of their mean size (0.19 eV without RPBE)", "signs": "agree"}, "clean": {"rev-vdW-DF2": -1.2, "r²SCAN+rVV10": -1.36, "optB88-vdW": -1.18, "RPBE": -1.13}}, "rise_of_the_top_from_the_clean_face_eV": {"rev-vdW-DF2": -0.05, "r²SCAN+rVV10": -0.05, "optB88-vdW": -0.05, "RPBE": 0.04, "range": "0.09 eV, of values near zero (0.00 eV without RPBE)", "signs": "differ, but only by RPBE's"}, "rates": {"about": "By transition-state theory, at kT/h over the highest in free energy of the top and the two sides, with no tunnelling, diffusion or count of equivalent paths. Where two fragments meet, a constant is per site, and is to be multiplied by both coverages. The adsorbate's atoms vibrate harmonically on a rigid slab, with imaginary modes and those under 50 cm⁻¹ raised to that, which understates the entropy of what is loosely bound. They leave out the layer's own vibrations and the entropy of its arrangements.", "°C": [200, 300, 400], "forward": {"rev-vdW-DF2_zero_point_change_to_the_top_eV": -0.17, "rev-vdW-DF2_prefactor_over_the_top_at_300_°C_per_s": "5.3e+12", "log10_rate_constant_per_s": {"rev-vdW-DF2": [13.0, 13.0, 13.0], "r²SCAN+rVV10": [12.7, 12.7, 12.8], "optB88-vdW": [12.9, 13.0, 13.0], "RPBE": [13.0, 13.1, 13.1], "range": [0.3, 0.4, 0.3], "range_without_RPBE": [0.3, 0.3, 0.2]}}, "backward": {"rev-vdW-DF2_zero_point_change_to_the_top_eV": -0.07, "rev-vdW-DF2_prefactor_over_the_top_at_300_°C_per_s": "2.2e+13", "log10_rate_constant_per_s": {"rev-vdW-DF2": [-0.4, 2.1, 3.8], "r²SCAN+rVV10": [-2.4, 0.4, 2.4], "optB88-vdW": [-0.2, 2.2, 3.9], "RPBE": [-0.3, 2.2, 4.0], "range": [2.2, 1.8, 1.6], "range_without_RPBE": [2.2, 1.8, 1.5]}}, "from_the_gas": {"about": "Of an ideal gas that is trapped at every collision, and then either leaves or takes this step, on 15 sites a nm². It assumes a free way to where the path begins, which may be a ready hole in the layer, so the real chance may be orders of magnitude lower.", "collisions_per_site_and_s_at_10_Pa": [12000.0, 11000.0, 10000.0], "log10_chance_per_collision_if_the_way_in_is_free": {"rev-vdW-DF2": [0.0, 0.0, 0.0], "r²SCAN+rVV10": [0.0, 0.0, 0.0], "optB88-vdW": [0.0, 0.0, 0.0], "RPBE": [-0.7, -1.0, -1.3], "range": [0.7, 1.0, 1.3], "range_without_RPBE": [0.0, 0.0, 0.0]}}}, "in_rev-vdW-DF2": {"apart": {"HCOOH*": "O to 1 Ir", "H*": "H to 2 Ir", "HCOO*": "O to 1 Ir (×2)"}, "along_the_path": {"before": {"eV_against_the_top_on_the_structures_mesh": -0.1, "parting_O4–H5_Å": 1.03, "bonded": "O to 1 Ir"}, "top": {"eV_against_the_top_on_the_structures_mesh": 0.0, "parting_O4–H5_Å": 1.33, "bonded": "O to 1 Ir; H to 1 Ir"}, "after": {"eV_against_the_top_on_the_structures_mesh": -0.27, "parting_O4–H5_Å": 3.1, "bonded": "O to 1 Ir; H to 1 Ir"}}, "at_the_top": {"bonds_to_the_slab_Å": {"O1–Ir(s)": [2.09], "H5–Ir(s)": [1.77]}, "own_bonds_Å": {"O1–C2": 1.27, "C2–H3": 1.11, "C2–O4": 1.26}, "bader_charge_e": -0.25, "bader_charges_e": {"O1": -1.1, "C2": 1.57, "H3": 0.06, "O4": -1.07, "H5": 0.28}, "work_function_eV": {"the_layer_alone": 4.24, "with_it": 4.18}, "wavenumbers_cm-1": "664i 41 80 108 275 305 403 699 735 949 965 1286 1334 1586 2915", "to_the_nearest_spectators_Å": ["O1–H(l) 2.70", "C2–H(l) 3.46", "O4–H(l) 5.17"], "structure_Å": "O1 0.00 0.00 1.98; C2 0.77 -0.71 2.71; H3 0.87 -0.34 3.75; O4 1.41 -1.75 2.41; H5 1.02 -2.25 1.25; Ir(s) -0.36 -0.19 -0.07; Ir(s) 0.11 -2.85 -0.16; H(l) -2.27 1.46 2.08; H(l) 2.89 1.88 1.84; H(l) 5.58 -4.80 2.28"}}, "notes": ["Some of the clean face's values are from a cell of another width."], "doubts": ["The barrier to getting through the layer from the gas has no estimate here, and may be what limits this step."], "run_times": ["a search for a fragment's layers with the learned potential PET-MAD (220 atoms): 7,544 s on 16 vCPUs (AMD EPYC).", "anneals by molecular dynamics, and relaxations with a learned potential, and not DFT (150 atoms): 92 s on one shared H100.", "relaxations with a learned potential, and not DFT (150 atoms): 2 s on one shared H100.", "rev-vdW-DF2 relaxation of a slab in our DFT code, 4 runs (150 atoms): 554 to 1,380 s each on 16 vCPUs (AMD EPYC).", "rev-vdW-DF2 single point on a slab in our DFT code, with a search for lower electronic states, 4 runs (150 to 155 atoms): 77 to 819 s each on 16 vCPUs (AMD EPYC, Intel Xeon).", "a search for a fragment's poses with the learned potential PET-MAD (125 atoms): 1,403 s on 16 vCPUs (Intel Xeon).", "a search for a step's saddles with the learned potential PET-MAD, 2 runs (125 to 155 atoms): 1,883 to 1,929 s each on 16 vCPUs (AMD EPYC, Intel Xeon).", "a search for a fragment's poses among spectators with the learned potential PET-MAD (155 atoms): 557 s on 16 vCPUs (Intel Xeon).", "rev-vdW-DF2 search for a saddle and its ends in our DFT code, with the learned potential PET-MAD choosing the steps (155 atoms): 5,261 s on 16 vCPUs (Intel Xeon).", "r²SCAN+rVV10 single point on a slab in our DFT code, with a search for lower electronic states, 2 runs (150 to 155 atoms): 275 to 414 s each on 16 vCPUs (AMD EPYC, Intel Xeon).", "optB88-vdW single point on a slab in our DFT code, with a search for lower electronic states, 2 runs (150 to 155 atoms): 149 to 316 s each on 16 vCPUs (Intel Xeon).", "RPBE single point on a slab in our DFT code, with a search for lower electronic states, 2 runs (150 to 155 atoms): 65 to 76 s each on 16 vCPUs (AMD EPYC).", "rev-vdW-DF2 force constants of an adsorbate by finite differences in our DFT code (155 atoms): 1,830 s on 16 vCPUs (Intel Xeon)."]}